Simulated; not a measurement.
{"material": "amorphous SiO₂/largely crystalline HfO₂ with an oxide layer of In, at 10.9×10¹⁴ cations/cm²", "family": "thinner and thicker dipole layers between amorphous silica and largely crystalline hafnia", "design": {"dopant": "In", "codopant": null, "share": 50, "cations": 12}, "added_cations_1e14_per_cm2": {"In": 10.88}, "method": "Learned potentials made this structure. NEP89 quenched the two films, and PET-MAD relaxed them, and then, with every mass set to 25 u, melted the middle of the stack at 5000 K, held it at 3200 K for 4.5 ps, cooled it to 1400 K in 9 ps and then to 100 K, and relaxed it. r²SCAN at 500 eV (PAW, Γ point, dipole correction) then relaxed it for up to 12 steps, towards 0.12 eV/Å. Atoms tagged 0 stayed where the potentials put them, and those tagged 2 moved as one body. The undoped stacks' and crystalline oxides' values were calculated beforehand in the DFT code, with the same PAW files. A threshold shift is the vacuum step of a blank, which is the same stack with a layer of HfO₂, less this stack's. The blank's layer has as many cations as this one. What HSE06 adds to the blank is taken from a blank with eight. No cell was tested for whether bonds still join the silica to the hafnia.", "check_against_measurements": "At this dose the method failed its check. With La, Al and Y, mean shifts from the blank were 0.37 V off, where predicting no shift gives 0.29, though the three came out in the measured order. From the stack with no layer, which wasn't the check's zero, they were 0.20 V off. The measured values were interpolated or scaled from other doses, and the other elements and quantities are unchecked at this one. No measured shift was compared for In.", "limits": "There is no silicon channel, gate metal or fixed charge, and the layer was put at the interface by hand. The potentials have no explicit long-range electrostatics. PET-MAD's energies favour large dipoles more than r²SCAN's do, so it probably exaggerates differences between layers. The slab's free faces can set its gap. The melt's height is fixed by an assumed volume for each oxide, which the added thickness mostly repeats.", "note": "This is one small glass. Its step scatters from glass to glass by 0.6 to 1.2 V, depending on the layer, so only the mean of many is a prediction. A state's shares are as the DFT code divides it among the atoms, and another division would give other shares.", "zero_of_the_shifts": "The blank only adds HfO₂ to HfO₂, which should shift nothing, yet its vacuum step lies 0.41 ± 0.05 V from that of the stack with no layer, for an unknown cause. So the zero of these shifts is unsure by about that much, and those from the blank were mostly more negative than the measured ones. This layer's mean shift is negative from the blank and positive from the stack with no layer, so the calculation doesn't show which way it moves a threshold.", "threshold_shift_of_all_cells_V": {"mean": -0.212, "standard_error": 0.07, "cells": 126, "mean_from_the_stack_with_no_layer": 0.197}, "r2SCAN": {"vacuum_step_hafnia_less_silica_eV": -1.933, "slab_gap_eV": 2.857, "highest_filled_state_shares": {"O": 0.96, "Si": 0.02, "Hf": 0.0, "In": 0.02}, "lowest_empty_state_shares": {"O": 0.55, "Si": 0.04, "Hf": 0.03, "In": 0.39}, "threshold_shift_V": 0.246, "largest_force_left_eV_per_angstrom": 0.076, "dopants": {"In": {"effective_coordination_number": 4.7, "oxygen_bond_angstrom": 2.119, "share_of_its_oxygens_on_Si": 0.47, "share_of_its_oxygens_on_Hf": 0.41}}, "Si_O_Si_bridges": 38, "oxygens_on_one_Si": 20, "O_O_bonds": 0}, "structure_from_the_learned_potentials": {"cell_angstrom": [10.5, 10.5, 30.0], "elements": "O O O O O Si O Si O O O O Si O Si O Si O Si O O O O Si O Si Si Si O Si O O O Si O Si Si O Si Si O O Si O O Si O Si O O O O O O O Si Si O O O O Si O O O O O O Si O O Si O Hf O O O O Hf Hf O O Hf O O Hf O O Hf O Hf O O O O O Hf O Hf O O O O O O O Hf O O O Hf Hf Hf O O Hf O Hf Hf O O O Hf Hf Hf O O O O O O Hf Hf Hf O O Hf O O O O O O Hf O In O O In O O In In O O In O O O O In In O In O In In O O O In In O O", "tags": "000101110101011001100000000101101110000000101101110011000101111110111101122221211211221121212222121122221221211221121212221111222112111211111212111111111111111111111111111111", "positions_angstrom": [[1.98, 3.914, 7.791], [7.871, 2.614, 7.909], [5.545, 5.747, 6.413], [4.869, 7.739, 10.112], [4.013, 0.08, 5.833], [0.418, 9.499, 13.043], [0.152, 0.551, 13.621], [9.778, 4.781, 11.085], [9.98, 6.447, 5.032], [3.253, 1.571, 15.182], [4.756, 4.007, 8.181], [3.305, 2.643, 9.872], [0.583, 4.335, 8.521], [6.826, 9.508, 9.957], [3.55, 6.938, 10.683], [0.914, 9.46, 8.771], [7.845, 2.907, 6.294], [10.412, 3.582, 11.979], [1.678, 9.333, 10.19], [8.814, 4.104, 5.773], [8.344, 1.584, 5.459], [6.611, 7.559, 8.09], [1.002, 4.284, 5.378], [5.262, 9.753, 6.449], [1.362, 9.98, 6.257], [8.335, 0.04, 5.981], [10.143, 5.045, 5.872], [6.731, 0.583, 10.387], [5.351, 8.254, 5.826], [8.884, 6.558, 20.008], [9.401, 8.915, 13.354], [2.798, 0.661, 8.085], [9.33, 6.074, 11.914], [2.568, 7.193, 13.716], [1.666, 8.584, 13.63], [9.176, 7.733, 5.67], [5.084, 4.227, 6.611], [10.095, 8.07, 6.967], [2.203, 3.553, 6.203], [0.196, 9.522, 7.322], [6.27, 3.27, 6.043], [4.989, 9.603, 8.036], [3.597, 1.075, 9.492], [9.394, 0.018, 7.236], [8.12, 1.36, 9.951], [4.314, 3.96, 9.758], [2.123, 1.965, 5.898], [7.887, 4.082, 14.5], [5.248, 1.024, 9.796], [5.571, 3.767, 10.728], [6.756, 10.362, 6.32], [8.835, 9.25, 5.052], [3.396, 6.929, 12.322], [6.799, 0.875, 12.015], [10.26, 2.956, 8.694], [2.582, 0.539, 6.486], [6.294, 7.138, 6.543], [2.298, 7.831, 10.169], [7.734, 7.048, 5.862], [4.043, 4.102, 15.754], [8.535, 3.98, 10.29], [3.904, 2.948, 14.553], [1.84, 7.627, 17.6], [3.326, 3.525, 13.181], [2.855, 10.462, 10.435], [10.331, 5.324, 7.474], [3.573, 5.398, 10.138], [0.466, 5.105, 9.948], [8.728, 2.718, 9.257], [5.396, 2.361, 14.229], [3.7, 4.014, 5.795], [5.801, 8.585, 9.081], [7.228, 1.969, 19.529], [1.807, 7.352, 23.441], [5.304, 0.669, 24.968], [0.056, 0.983, 23.142], [5.303, 3.476, 24.906], [1.609, 4.792, 20.608], [8.807, 2.102, 23.436], [1.794, 1.049, 19.497], [1.807, 7.538, 21.091], [1.804, 0.67, 24.964], [3.518, 3.791, 20.836], [6.787, 10.057, 19.078], [5.308, 8.73, 24.915], [5.308, 7.353, 23.445], [3.743, 7.539, 19.283], [8.842, 9.948, 20.738], [3.557, 10.018, 24.54], [3.525, 2.419, 19.37], [0.058, 10.02, 24.538], [6.615, 4.491, 18.968], [3.556, 0.984, 23.148], [8.807, 5.917, 24.966], [5.302, 5.916, 24.968], [7.06, 8.761, 22.963], [8.785, 0.509, 18.8], [0.056, 6.236, 23.146], [5.283, 0.994, 19.509], [5.395, 7.572, 21.18], [1.805, 5.916, 24.962], [3.556, 6.236, 23.146], [1.803, 3.477, 24.901], [7.056, 6.237, 23.153], [3.554, 10.332, 19.238], [3.55, 3.506, 22.951], [0.054, 4.766, 24.531], [5.311, 10.108, 21.11], [0.056, 8.757, 22.96], [10.382, 1.935, 19.564], [10.492, 3.447, 20.84], [3.552, 4.766, 24.532], [5.305, 2.102, 23.439], [8.742, 2.634, 21.448], [5.277, 4.887, 21.058], [7.058, 10.019, 24.544], [5.293, 2.338, 21.219], [1.805, 2.101, 23.432], [6.998, 8.95, 20.777], [1.81, 8.728, 24.91], [8.805, 3.478, 24.905], [0.051, 3.507, 22.948], [1.974, 6.332, 19.256], [5.442, 6.16, 19.417], [0.136, 8.928, 20.788], [8.702, 9.32, 17.49], [7.054, 3.51, 22.953], [7.056, 0.987, 23.155], [8.808, 8.729, 24.918], [1.804, 1.793, 17.582], [5.329, 6.566, 17.304], [7.054, 4.767, 24.537], [6.988, 3.547, 20.797], [3.591, 8.961, 20.792], [8.924, 7.48, 21.368], [8.811, 0.67, 24.966], [0.096, 8.608, 17.159], [1.812, 2.337, 21.276], [0.859, 9.921, 16.058], [7.416, 7.116, 19.483], [7.11, 10.475, 15.017], [3.565, 8.76, 22.958], [10.241, 7.192, 19.275], [8.808, 7.356, 23.446], [3.688, 7.18, 14.925], [5.605, 5.768, 15.347], [8.081, 2.647, 13.766], [1.383, 4.978, 17.717], [2.966, 3.518, 17.506], [5.125, 9.396, 16.564], [8.705, 1.707, 17.251], [8.925, 6.906, 13.809], [0.44, 5.32, 15.902], [1.063, 3.386, 15.201], [10.006, 7.185, 15.851], [8.431, 0.557, 13.575], [1.488, 5.98, 14.014], [1.778, 10.085, 21.055], [6.7, 4.813, 13.59], [5.399, 1.783, 17.504], [5.265, 0.76, 15.681], [6.282, 2.995, 12.417], [9.27, 4.922, 14.57], [1.364, 4.006, 13.215], [0.651, 9.538, 11.431], [7.127, 8.785, 16.272], [1.13, 1.351, 15.623], [7.123, 7.226, 14.934], [3.644, 5.027, 19.063], [9.01, 4.967, 20.298], [3.763, 7.959, 16.955], [7.141, 2.991, 17.564], [7.159, 4.232, 15.959], [0.304, 9.95, 18.934]]}, "structure_after_r2SCAN": {"cell_angstrom": [10.5, 10.5, 30.0], "elements": "O O O O O Si O Si O O O O Si O Si O Si O Si O O O O Si O Si Si Si O Si O O O Si O Si Si O Si Si O O Si O O Si O Si O O O O O O O Si Si O O O O Si O O O O O O Si O O Si O Hf O O O O Hf Hf O O Hf O O Hf O O Hf O Hf O O O O O Hf O Hf O O O O O O O Hf O O O Hf Hf Hf O O Hf O Hf Hf O O O Hf Hf Hf O O O O O O Hf Hf Hf O O Hf O O O O O O Hf O In O O In O O In In O O In O O O O In In O In O In In O O O In In O O", "tags": "000101110101011001100000000101101110000000101101110011000101111110111101122221211211221121212222121122221221211221121212221111222112111211111212111111111111111111111111111111", "positions_angstrom": [[1.98, 3.914, 7.791], [7.871, 2.614, 7.909], [5.545, 5.747, 6.413], [4.882, 7.703, 10.069], [4.013, 0.08, 5.833], [0.448, 9.322, 12.963], [0.191, 0.38, 13.522], [9.766, 4.74, 11.029], [9.98, 6.447, 5.032], [3.281, 1.344, 14.894], [4.756, 4.007, 8.181], [3.314, 2.594, 9.873], [0.583, 4.335, 8.521], [6.864, 9.462, 9.899], [3.571, 6.876, 10.588], [0.914, 9.46, 8.771], [7.845, 2.907, 6.294], [10.371, 3.491, 11.872], [1.721, 9.272, 10.143], [8.814, 4.104, 5.773], [8.344, 1.584, 5.459], [6.611, 7.559, 8.09], [1.002, 4.284, 5.378], [5.262, 9.753, 6.449], [1.362, 9.98, 6.257], [8.335, 0.04, 5.981], [10.143, 5.045, 5.872], [6.758, 0.52, 10.325], [5.351, 8.254, 5.826], [8.931, 6.23, 19.673], [9.418, 8.777, 13.249], [2.798, 0.661, 8.085], [9.322, 6.039, 11.833], [2.609, 7.006, 13.576], [1.684, 8.375, 13.507], [9.176, 7.733, 5.67], [5.084, 4.227, 6.611], [10.095, 8.07, 6.967], [2.203, 3.553, 6.203], [0.196, 9.522, 7.322], [6.27, 3.27, 6.043], [4.989, 9.603, 8.036], [3.619, 1.032, 9.48], [9.394, 0.018, 7.236], [8.134, 1.349, 9.943], [4.316, 3.914, 9.736], [2.123, 1.965, 5.898], [7.959, 3.881, 14.328], [5.275, 1.002, 9.77], [5.593, 3.752, 10.676], [6.756, 10.362, 6.32], [8.835, 9.25, 5.052], [3.473, 6.839, 12.211], [6.82, 0.719, 11.952], [10.26, 2.956, 8.694], [2.582, 0.539, 6.486], [6.294, 7.138, 6.543], [2.321, 7.766, 10.076], [7.734, 7.048, 5.862], [4.087, 3.88, 15.512], [8.504, 3.979, 10.245], [3.948, 2.736, 14.308], [1.867, 7.295, 17.344], [3.414, 3.33, 12.924], [2.91, 10.385, 10.411], [10.331, 5.324, 7.474], [3.551, 5.339, 10.074], [0.484, 5.096, 9.945], [8.733, 2.708, 9.242], [5.446, 2.159, 14.025], [3.7, 4.014, 5.795], [5.8, 8.567, 9.057], [7.255, 1.592, 19.207], [1.843, 7.008, 23.105], [5.341, 0.324, 24.632], [0.093, 0.638, 22.806], [5.34, 3.132, 24.57], [1.664, 4.449, 20.327], [8.844, 1.757, 23.1], [1.826, 0.721, 19.184], [1.818, 7.208, 20.796], [1.841, 0.325, 24.628], [3.565, 3.437, 20.513], [6.804, 9.672, 18.695], [5.344, 8.385, 24.579], [5.344, 7.009, 23.109], [3.76, 7.193, 19.028], [8.861, 9.619, 20.412], [3.594, 9.673, 24.204], [3.576, 2.072, 19.041], [0.095, 9.675, 24.202], [6.644, 4.136, 18.682], [3.592, 0.639, 22.812], [8.843, 5.572, 24.63], [5.338, 5.571, 24.632], [7.097, 8.417, 22.627], [8.839, 0.209, 18.49], [0.093, 5.891, 22.81], [5.302, 0.643, 19.143], [5.46, 7.224, 20.858], [1.841, 5.571, 24.626], [3.592, 5.892, 22.81], [1.839, 3.132, 24.565], [7.092, 5.892, 22.817], [3.567, 9.973, 18.9], [3.586, 3.161, 22.615], [0.09, 4.421, 24.195], [5.35, 9.763, 20.755], [0.092, 8.412, 22.624], [10.416, 1.608, 19.242], [10.525, 3.124, 20.51], [3.589, 4.422, 24.196], [5.342, 1.757, 23.103], [8.78, 2.293, 21.109], [5.306, 4.532, 20.766], [7.094, 9.675, 24.208], [5.326, 1.978, 20.88], [1.842, 1.756, 23.096], [7.035, 8.61, 20.436], [1.846, 8.383, 24.574], [8.842, 3.133, 24.569], [0.088, 3.163, 22.612], [1.995, 5.991, 18.978], [5.489, 5.816, 19.129], [0.168, 8.603, 20.48], [8.792, 9.044, 17.21], [7.091, 3.166, 22.617], [7.093, 0.642, 22.819], [8.844, 8.384, 24.582], [1.82, 1.516, 17.3], [5.384, 6.342, 17.083], [7.091, 4.422, 24.201], [7.014, 3.176, 20.477], [3.613, 8.638, 20.484], [8.954, 7.144, 21.038], [8.848, 0.326, 24.63], [0.18, 8.349, 16.88], [1.85, 1.993, 20.94], [1.008, 9.66, 15.831], [7.473, 6.776, 19.138], [7.1, 10.194, 14.841], [3.602, 8.415, 22.622], [10.285, 6.882, 18.966], [8.844, 7.011, 23.11], [3.73, 6.945, 14.773], [5.644, 5.547, 15.134], [8.148, 2.432, 13.635], [1.352, 4.654, 17.485], [2.965, 3.238, 17.202], [5.078, 9.184, 16.347], [8.768, 1.399, 16.936], [8.903, 6.759, 13.712], [0.502, 5.078, 15.646], [1.185, 3.171, 14.948], [10.07, 6.949, 15.59], [8.44, 0.341, 13.461], [1.57, 5.759, 13.808], [1.818, 9.753, 20.756], [6.785, 4.627, 13.414], [5.435, 1.478, 17.188], [5.241, 0.477, 15.353], [6.359, 2.843, 12.258], [9.328, 4.719, 14.385], [1.462, 3.81, 12.955], [0.683, 9.435, 11.367], [7.077, 8.558, 16.186], [1.148, 1.12, 15.354], [7.124, 7.033, 14.803], [3.683, 4.692, 18.747], [9.075, 4.645, 19.965], [3.781, 7.722, 16.772], [7.175, 2.657, 17.244], [7.219, 4.038, 15.779], [0.362, 9.642, 18.654]]}, "run_times": ["melt and quench of 2 cells with the learned potential PET-MAD, 64 runs (174 atoms): 3,226 to 5,689 s each on 4 vCPUs (AMD EPYC, Intel Xeon).", "r²SCAN relaxation, 127 runs (174 atoms): 132 to 1,174 s each on 16 vCPUs (AMD EPYC, Intel Xeon).", "HSE06 single point, 4 runs (174 atoms): 539 to 1,012 s each on 16 vCPUs (AMD EPYC, Intel Xeon)."]}